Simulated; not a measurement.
{"property": "XPS core-level shifts at a defect", "host": "monoclinic HfO₂", "formula": "HfO2", "space_group": "P2_1/c", "defect": "F on a site of O next to an interstitial F", "symbol": "F_O–F_i(0)", "charge": 0, "series": ["Core-level shifts of F in monoclinic HfO₂", "Core-level shifts of the host's atoms around a guest on a site of O next to an interstitial F in monoclinic HfO₂"], "method": "Every value is calculated by DFT, and not measured, in the plane-wave PAW program VASP 6.6.1. The cell has 144 sites, on a lattice from r²SCAN in our DFT code, with one mean-value k-point, a cutoff of 410 eV and the PAW files F, Hf_sv_GW and O. The start is the lowest state of this charge in an earlier search of many sites, shapes and spins, in r²SCAN and HSE06. Its relaxation is in the meta-GGA r²SCAN, as a closed shell. That state's bonds, charges and core levels are used to choose at most three atoms, within 5.5 Å of the defect. On that structure, r²SCAN, the screened hybrid HSE06 and the GGA PBEsol give each one's binding energy as the difference of two total energies (ΔSCF), without and with a whole core hole. Its electron leaves the cell, the valence electrons relax, and the atoms and the other core electrons are held. The hole has no spin, and there is no spin–orbit coupling. Such an energy holds a constant of the PAW file, so only its shift is given, from a reference in the same supercell. Our own code aligns each cell with the perfect one by its far atoms' core levels, and takes out the potential of a charged defect's images, as Kumagai and Oba's point charges (Phys. Rev. B 89, 195205) in the crystal's calculated static permittivity. Bader charges are from critic2, with the smooth valence density summed in the whole density's basins, so they can differ from all-electron ones. The warm-ups start from neutral atoms' density, which in a charged cell draws a harmless warning from VASP's mixer (BRMIX).", "definitions": "A positive shift is to a higher binding energy. It's that between two peaks of one sample, with one Fermi level, in the limit of few defects. A defect that moves the Fermi level also moves all the peaks together, which isn't counted. A charged defect's own potential is counted, with no screening by free carriers or by a nearby defect of the other sign. The initial-state part is from the Kohn–Sham core level in the ground state, and the screening part is the rest, which is negative where the electrons screen the hole better than at the reference. The final state is the one that an SCF with a closed shell reached, and there are no satellites, widths or intensities. Few atoms lie beside a dilute defect, so a shift doesn't show that its peak could be seen. A small v is a vacancy.", "lab_check": "This method missed its lab check, whose mark was a mean miss of 25%. On 36 shifts of a host's atom with one or two known bonds changed, r²SCAN's mean miss was 0.63 eV, or 56% of the measured shifts' mean size (59% in HSE06 and 52% in PBEsol). Of the 34 that were measured at 0.3 eV or more, it gave 33 the right sign and 1 almost no shift, but it gave the smaller shift of Si–H in silicon the wrong sign. All are lines of O, C, Si, Ge or As, so no metal's line was checked, and none was measured at a lone defect in a bulk crystal. They are of the same bond at a surface, at an interface or in a film, where its strain, screening and charge differ. Our shift was too large in 13 of the 14 where our defect was charged (mostly O–H), and too small in 15 of the 22 where it was neutral. On 6 shifts between two forms of a guest, mostly in heavily doped or implanted samples, r²SCAN's mean miss was 2.55 eV (89%), with every sign right. Most of that miss is from two shifts in SiO₂ between forms of opposite charge, which it made about 2.5 times too large.", "known_error": "In our tests in r²SCAN, a cell about twice as large moved 35 shifts at 16 charged defects by a mean 0.02 eV (1.5% of their mean size) and at most 0.08, and 12 shifts at 6 neutral ones by a mean 0.04 eV (6%) and at most 0.15, at a deep defect in silicon. A cutoff of 600 eV with harder PAW files for the light elements moved 20 shifts by a mean 0.01 eV (0.7%). Like atoms' core levels in the perfect cells differ by up to 0.04 eV, and mostly by under 0.01, so a shift of under 0.1 eV means little. Searching 61 defects again, with three times the random moves, found a lower state at 7 of their 183 stable charges (4%).", "notes": ["In our tests on a few gas molecules, this PAW file for Hf, with its frozen core, made Hf 4f shifts from the HfO₂ molecule's line about 0.3 eV (19%) larger than all-electron ΔSCF's in PySCF."], "lines": [{"line": "F 1s", "atom": "F1", "which": "the defect's own F", "neighbours_in_r²SCAN": "3 Hf at 2.19 to 2.32 Å, 1 F at 2.21 Å and 5 O at 2.37 to 2.60 Å", "Bader_charge_in_r²SCAN_e": -0.79, "against": "the line of F_O(+1) in the same crystal", "shift_eV": {"r²SCAN": -1.09, "HSE06": -1.1, "PBEsol": -1.03}, "agreement_between_methods": "The three methods agree on the sign. They span 0.07 eV, or 7% of their mean size.", "parts_in_r²SCAN_eV": {"initial_state": -1.0, "screening": -0.09}, "alignment_and_images_included_in_r²SCAN_eV": -0.14, "reference_sites_in_r²SCAN": [{"neighbours": "3 Hf at 2.15 to 2.28 Å and 6 O at 2.48 to 2.77 Å", "Bader_charge_e": -0.79}]}, {"line": "F 1s", "atom": "F2", "which": "the defect's own F", "neighbours_in_r²SCAN": "1 F at 2.21 Å, 3 Hf at 2.24 to 2.47 Å and 7 O at 2.36 to 2.85 Å", "Bader_charge_in_r²SCAN_e": -0.8, "against": "the line of F_O(+1) in the same crystal", "shift_eV": {"r²SCAN": -1.81, "HSE06": -1.85, "PBEsol": -1.73}, "agreement_between_methods": "The three methods agree on the sign. They span 0.12 eV, or 7% of their mean size.", "parts_in_r²SCAN_eV": {"initial_state": -1.63, "screening": -0.18}, "alignment_and_images_included_in_r²SCAN_eV": -0.14, "reference_sites_in_r²SCAN": [{"neighbours": "3 Hf at 2.15 to 2.28 Å and 6 O at 2.48 to 2.77 Å", "Bader_charge_e": -0.79}]}, {"line": "Hf 4f", "atom": "Hf4", "which": "the Hf whose bonds the defect changes most, or one of several such, which is on or near a site of its own, 2.3 Å from the nearest part of the defect", "neighbours_in_r²SCAN": "6 O at 2.04 to 2.29 Å and 2 F at 2.27 to 2.47 Å", "Bader_charge_in_r²SCAN_e": 2.68, "against": "the line of Hf in the perfect crystal", "shift_eV": {"r²SCAN": 0.58, "HSE06": 0.61, "PBEsol": 0.54}, "agreement_between_methods": "The three methods agree on the sign. They span 0.07 eV, or 12% of their mean size.", "parts_in_r²SCAN_eV": {"initial_state": 0.59, "screening": -0.01}, "alignment_and_images_included_in_r²SCAN_eV": 0.05, "reference_sites_in_r²SCAN": [{"neighbours": "7 O at 2.04 to 2.25 Å", "Bader_charge_e": 2.65}]}], "structure_in_r²SCAN": {"shape": "One F lies 0.83 Å from a 3-fold site of O, with 3 Hf at 2.19 to 2.32 Å, 1 F at 2.21 Å and 5 O at 2.37 to 2.60 Å. One F lies between the sites, with 1 F at 2.21 Å, 3 Hf at 2.24 to 2.47 Å and 7 O at 2.36 to 2.85 Å. Those two atoms are 2.21 Å apart. The site of O that holds F is of kind 2 of 2, which has 3 Hf at 2.04 to 2.14 Å in the perfect crystal.", "largest_force_eV_per_Å": 0.02, "triplet_above_the_closed_shell_at_this_structure_and_k_point_eV": 4.71, "nearest_and_most_shifted_atoms": {"columns": "atom, x, y and z (Å from the defect's middle), Bader charge (e), and initial-state shift (eV; F 1s, Hf 4f and O 1s) from its own site in the perfect crystal, or for one of the defect's own atoms from its reference", "rows": ["F1 0.456 -0.586 -0.815 -0.79 -1.00", "F2 -0.455 0.586 0.816 -0.80 -1.63", "Hf3 -1.088 -1.523 0.423 +2.69 +0.41", "Hf4 1.787 1.101 -0.077 +2.68 +0.59", "Hf5 -1.469 0.648 2.870 +2.67 +0.08", "Hf6 -0.690 0.659 -2.397 +2.65 +0.24", "O7 -0.475 -1.112 2.452 -1.28 -0.20", "O8 0.557 -0.752 -3.177 -1.27 -0.10", "O9 0.732 2.734 0.545 -1.28 -0.06", "O10 -2.224 2.169 1.528 -1.34 -0.13", "O11 2.925 -0.451 -1.325 -1.34 -0.09", "O12 -2.724 -0.413 1.311 -1.34 -0.11", "O13 0.600 -2.633 0.682 -1.28 +0.00", "O14 -2.098 -0.433 -1.282 -1.35 +0.21", "O15 1.000 1.704 -1.928 -1.29 +0.19", "O16 0.235 1.726 3.186 -1.29 +0.04", "O17 -1.317 2.116 -3.722 -1.34 +0.19", "Hf18 2.215 3.222 -2.708 +2.66 +0.17"]}, "references": {"F_O(+1)": "One F lies on a 3-fold site of O, with 3 Hf at 2.15 to 2.28 Å and 6 O at 2.48 to 2.77 Å. The site of O that holds F is of kind 2 of 2, which has 3 Hf at 2.04 to 2.14 Å in the perfect crystal."}, "primitive_cell_Å": ["5.1136 0.0000 -0.0068", "0.0000 5.1816 0.0000", "-0.8647 0.0000 5.2237"], "supercell_matrix": [[-1, 2, -1], [1, 2, 1], [2, -1, -1]], "nearest_image_Å": 12.4}, "run_times": ["r²SCAN relaxation in VASP, with core levels and a triplet's single point (145 atoms): 630 s on 16 vCPUs (AMD EPYC).", "r²SCAN relaxation of the perfect cell in VASP, with core levels and Bader charges (144 atoms): 341 s on 16 vCPUs (AMD EPYC).", "r²SCAN relaxation in VASP, with core levels, a triplet's single point and Bader charges (144 atoms): 707 s on 16 vCPUs (AMD EPYC).", "r²SCAN single point in VASP, and its Bader charges in critic2, 3 runs (144 to 145 atoms): 206 to 326 s each on 16 vCPUs (AMD EPYC).", "r²SCAN single points without a core hole and with each, in VASP, from a semilocal warm-up, 4 runs (144 to 145 atoms): 580 to 891 s each on 16 vCPUs (AMD EPYC).", "HSE06 single point without a core hole, in VASP, from a semilocal warm-up, 3 runs (144 to 145 atoms): 1,096 to 2,032 s each on 16 vCPUs (AMD EPYC, Intel Xeon).", "HSE06 single point with a core hole, in VASP, from a semilocal warm-up, 7 runs (144 to 145 atoms): 1,179 to 1,747 s each on 16 vCPUs (AMD EPYC, Intel Xeon).", "PBEsol single points without a core hole and with each, in VASP, from a semilocal warm-up, 4 runs (144 to 145 atoms): 345 to 586 s each on 16 vCPUs (AMD EPYC).", "PBEsol single point without a core hole, in VASP, from a semilocal warm-up (144 atoms): 222 s on 16 vCPUs (AMD EPYC)."]}